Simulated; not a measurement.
{"material": "amorphous Zn₀.₉Ga₀.₁O₁.₀₅ on 4H-SiC", "family": "amorphous insulators on GaN and silicon carbide", "design": {"channel": "4H-SiC", "host": "Zn", "guest": "Ga", "share": 0.1, "nitrogen": 0}, "what": "one periodic stack of amorphous Zn₀.₉Ga₀.₁O₁.₀₅ and 4H-SiC(0001), with two interfaces", "formula": "Ga6Zn57C120H24O78Si120", "method": "Quenched from the melt with the learned potential PET-MAD, and partly relaxed in r²SCAN with the channel's inner planes held. The barriers use this stack's line-up, HSE06 edges for the channel, and dielectric-dependent PBE0 edges for the vibrating glass. The channel is two mirrored halves, whose backs are capped with hydrogen and face each other across a gap.", "check_against_measurements": {"summary": "Barriers for holes were compared with 18 photoemission values from three groups, mostly of simple oxides on GaN. A change of insulator within one group's values was 0.63 eV off, against 1.03 eV for predicting no change, but among the metal oxides alone it was hardly better than predicting no change. Barriers for electrons failed the same check (1.6 eV off, no better than no change), and oxynitrides, the interface's own dipole and the other properties are unchecked.", "properties": {"barrier for holes": {"bar": "missed, with an error in a change of 0.63 eV, where 0.5 was allowed and predicting no change gives 1.03", "least_change_taken_as_resolved": "0.65 eV"}}, "failed": {"barrier for electrons": "an error in a change of 1.63 eV, against a bar of 0.50 and 1.60 for predicting no change"}}, "known_limit": "Against 12 measured cases on GaN and SiC, ten of this method's conduction edges were within about 0.8 eV, as often high as low. MgO's was about 3 eV too low, and that of an oxide of Al and Ti 1.5 eV too high. So a change in the barrier for electrons between insulators was no better than predicting none.", "caveats": ["By our own rule, a cell is partly crystallised if its cations' strongest Bragg peak is over half a perfect crystal's. Glassy ones have 0.15 to 0.4 of it, and some lie between.", "The hybrid's gaps of these glasses can miss those of real films by about 2 eV either way. Silica's is 9.9 eV against a measured 8.9 (Afanas'ev and Stesmans, 2000), and MgO's barriers on GaN are 2.3 eV for holes and 0.1 for electrons, against a measured 1.2 and 2.8 (Supardan and colleagues, 2019)."], "quench_ps": 14.4, "partly_crystallised": false, "strongest_bragg_peak_of_the_cations": 0.245, "barriers_ev": {"electrons": -2.334, "holes": 2.181}, "r2scan_gap_at_one_k_point_ev": 0.337, "largest_force_left_ev_angstrom": 0.076, "structure_from_learned_potential": {"lattice_angstrom": [[9.228, 5.328, 0.0], [-9.228, 5.328, 0.0], [0.0, 0.0, 48.035]], "sites_fractional": [["Si", 0.9994, 0.5031, 0.5705], ["Si", 0.1708, 0.8417, 0.5698], ["Si", 0.0021, 0.0055, 0.5709], ["Si", 0.1654, 0.3382, 0.571], ["Si", 0.3321, 0.672, 0.5699], ["Si", 0.3332, 0.1734, 0.5713], ["Si", 0.5009, 0.5045, 0.5705], ["Si", 0.6681, 0.8367, 0.5707], ["Si", 0.4972, 0.0011, 0.5704], ["Si", 0.6661, 0.3382, 0.57], ["Si", 0.8358, 0.6705, 0.5708], ["Si", 0.8313, 0.1702, 0.571], ["C", 0.1663, 0.6714, 0.5571], ["C", 0.335, 0.0071, 0.5572], ["C", 0.1671, 0.1718, 0.5575], ["C", 0.3341, 0.5047, 0.5577], ["C", 0.5008, 0.8365, 0.5573], ["C", 0.4995, 0.338, 0.5575], ["C", 0.6683, 0.6698, 0.5577], ["C", 0.834, 0.0039, 0.5578], ["C", 0.6646, 0.1693, 0.5577], ["C", 0.8334, 0.5033, 0.5572], ["C", 0.0013, 0.8375, 0.5577], ["C", 0.9985, 0.336, 0.5577], ["Si", 0.1665, 0.6674, 0.5181], ["Si", 0.3336, 0.0015, 0.5181], ["Si", 0.1667, 0.1675, 0.5184], ["Si", 0.3335, 0.5007, 0.5183], ["Si", 0.5002, 0.8338, 0.5181], ["Si", 0.4996, 0.334, 0.5182], ["Si", 0.6669, 0.667, 0.5183], ["Si", 0.8335, 0.0007, 0.5184], ["Si", 0.6663, 0.167, 0.5183], ["Si", 0.8334, 0.5005, 0.5181], ["Si", 0.0001, 0.8339, 0.5183], ["Si", 0.9996, 0.3335, 0.5184], ["C", 0.1667, 0.5, 0.5051], ["C", 0.3333, 0.8333, 0.5051], ["C", 0.1667, 1.0, 0.5051], ["C", 0.3333, 0.3333, 0.5051], ["C", 0.5, 0.6667, 0.5051], ["C", 0.5, 0.1667, 0.5051], ["C", 0.6667, 0.5, 0.5051], ["C", 0.8333, 0.8333, 0.5051], ["C", 0.6667, 1.0, 0.5051], ["C", 0.8333, 0.3333, 0.5051], ["C", 0.0, 0.6667, 0.5051], ["C", 0.0, 0.1667, 0.5051], ["Si", 0.1667, 0.5, 0.4657], ["Si", 0.3333, 0.8333, 0.4657], ["Si", 0.1667, 1.0, 0.4657], ["Si", 0.3333, 0.3333, 0.4657], ["Si", 0.5, 0.6667, 0.4657], ["Si", 0.5, 0.1667, 0.4657], ["Si", 0.6667, 0.5, 0.4657], ["Si", 0.8333, 0.8333, 0.4657], ["Si", 0.6667, 1.0, 0.4657], ["Si", 0.8333, 0.3333, 0.4657], ["Si", 0.0, 0.6667, 0.4657], ["Si", 0.0, 0.1667, 0.4657], ["C", 0.1667, 0.6667, 0.4525], ["C", 0.3333, 0.0, 0.4525], ["C", 0.1667, 0.1667, 0.4525], ["C", 0.3333, 0.5, 0.4525], ["C", 0.5, 0.8333, 0.4525], ["C", 0.5, 0.3333, 0.4525], ["C", 0.6667, 0.6667, 0.4525], ["C", 0.8333, 0.0, 0.4525], ["C", 0.6667, 0.1667, 0.4525], ["C", 0.8333, 0.5, 0.4525], ["C", 0.0, 0.8333, 0.4525], ["C", 0.0, 0.3333, 0.4525], ["Si", 0.1667, 0.6667, 0.4132], ["Si", 0.3333, 0.0, 0.4132], ["Si", 0.1667, 0.1667, 0.4132], ["Si", 0.3333, 0.5, 0.4132], ["Si", 0.5, 0.8333, 0.4132], ["Si", 0.5, 0.3333, 0.4132], ["Si", 0.6667, 0.6667, 0.4132], ["Si", 0.8333, 0.0, 0.4132], ["Si", 0.6667, 0.1667, 0.4132], ["Si", 0.8333, 0.5, 0.4132], ["Si", 0.0, 0.8333, 0.4132], ["Si", 0.0, 0.3333, 0.4132], ["C", 1.0, 0.5, 0.4003], ["C", 0.1667, 0.8333, 0.4003], ["C", 0.0, 0.0, 0.4003], ["C", 0.1667, 0.3333, 0.4003], ["C", 0.3333, 0.6667, 0.4003], ["C", 0.3333, 0.1667, 0.4003], ["C", 0.5, 0.5, 0.4003], ["C", 0.6667, 0.8333, 0.4003], ["C", 0.5, 1.0, 0.4003], ["C", 0.6667, 0.3333, 0.4003], ["C", 0.8333, 0.6667, 0.4003], ["C", 0.8333, 0.1667, 0.4003], ["Si", 1.0, 0.5, 0.3608], ["Si", 0.1667, 0.8333, 0.3608], ["Si", 0.0, 0.0, 0.3608], ["Si", 0.1667, 0.3333, 0.3608], ["Si", 0.3333, 0.6667, 0.3608], ["Si", 0.3333, 0.1667, 0.3608], ["Si", 0.5, 0.5, 0.3608], ["Si", 0.6667, 0.8333, 0.3608], ["Si", 0.5, 1.0, 0.3608], ["Si", 0.6667, 0.3333, 0.3608], ["Si", 0.8333, 0.6667, 0.3608], ["Si", 0.8333, 0.1667, 0.3608], ["C", 0.1667, 0.6667, 0.3477], ["C", 0.3333, 0.0, 0.3477], ["C", 0.1667, 0.1667, 0.3477], ["C", 0.3333, 0.5, 0.3477], ["C", 0.5, 0.8333, 0.3477], ["C", 0.5, 0.3333, 0.3477], ["C", 0.6667, 0.6667, 0.3477], ["C", 0.8333, 0.0, 0.3477], ["C", 0.6667, 0.1667, 0.3477], ["C", 0.8333, 0.5, 0.3477], ["C", 0.0, 0.8333, 0.3477], ["C", 0.0, 0.3333, 0.3477], ["H", 0.1667, 0.6667, 0.3254], ["H", 0.3333, 0.0, 0.3254], ["H", 0.1667, 0.1667, 0.3254], ["H", 0.3333, 0.5, 0.3254], ["H", 0.5, 0.8333, 0.3254], ["H", 0.5, 0.3333, 0.3254], ["H", 0.6667, 0.6667, 0.3254], ["H", 0.8333, 0.0, 0.3254], ["H", 0.6667, 0.1667, 0.3254], ["H", 0.8333, 0.5, 0.3254], ["H", 0.0, 0.8333, 0.3254], ["H", 0.0, 0.3333, 0.3254], ["Si", 0.004, 0.5008, 0.9982], ["Si", 0.1693, 0.835, 0.0004], ["Si", 0.9975, 0.001, 0.9995], ["Si", 0.168, 0.3345, 0.0009], ["Si", 0.3357, 0.6684, 0.9985], ["Si", 0.3343, 0.1689, 0.001], ["Si", 0.5007, 0.5017, 0.9994], ["Si", 0.6672, 0.8392, 0.9991], ["Si", 0.5001, 0.0049, 0.0009], ["Si", 0.6673, 0.3354, 0.9997], ["Si", 0.8355, 0.667, 0.9982], ["Si", 0.8317, 0.169, 0.9999], ["C", 0.1688, 0.6674, 0.0124], ["C", 0.3326, 0.0021, 0.0138], ["C", 0.1658, 0.1661, 0.0132], ["C", 0.3354, 0.5026, 0.0129], ["C", 0.4998, 0.8356, 0.0128], ["C", 0.5008, 0.3359, 0.0132], ["C", 0.6687, 0.6698, 0.0116], ["C", 0.8334, 0.0022, 0.013], ["C", 0.667, 0.1701, 0.0137], ["C", 0.8365, 0.5017, 0.0122], ["C", 0.0002, 0.8345, 0.0123], ["C", 0.0009, 0.3351, 0.0129], ["Si", 0.167, 0.6664, 0.0519], ["Si", 0.3331, 0.0002, 0.0527], ["Si", 0.1662, 0.1662, 0.0525], ["Si", 0.3339, 0.5009, 0.0522], ["Si", 0.4998, 0.8334, 0.0521], ["Si", 0.5003, 0.334, 0.0524], ["Si", 0.6672, 0.6673, 0.0516], ["Si", 0.8332, 0.0002, 0.0522], ["Si", 0.6669, 0.1674, 0.0525], ["Si", 0.8342, 0.5004, 0.0518], ["Si", 0.9997, 0.8333, 0.052], ["Si", 0.9999, 0.3339, 0.0521], ["C", 0.1667, 0.5, 0.0654], ["C", 0.3333, 0.8333, 0.0654], ["C", 0.1667, 1.0, 0.0654], ["C", 0.3333, 0.3333, 0.0654], ["C", 0.5, 0.6667, 0.0654], ["C", 0.5, 0.1667, 0.0654], ["C", 0.6667, 0.5, 0.0654], ["C", 0.8333, 0.8333, 0.0654], ["C", 0.6667, 1.0, 0.0654], ["C", 0.8333, 0.3333, 0.0654], ["C", 0.0, 0.6667, 0.0654], ["C", 0.0, 0.1667, 0.0654], ["Si", 0.1667, 0.5, 0.1048], ["Si", 0.3333, 0.8333, 0.1048], ["Si", 0.1667, 1.0, 0.1048], ["Si", 0.3333, 0.3333, 0.1048], ["Si", 0.5, 0.6667, 0.1048], ["Si", 0.5, 0.1667, 0.1048], ["Si", 0.6667, 0.5, 0.1048], ["Si", 0.8333, 0.8333, 0.1048], ["Si", 0.6667, 1.0, 0.1048], ["Si", 0.8333, 0.3333, 0.1048], ["Si", 0.0, 0.6667, 0.1048], ["Si", 0.0, 0.1667, 0.1048], ["C", 0.1667, 0.6667, 0.118], ["C", 0.3333, 0.0, 0.118], ["C", 0.1667, 0.1667, 0.118], ["C", 0.3333, 0.5, 0.118], ["C", 0.5, 0.8333, 0.118], ["C", 0.5, 0.3333, 0.118], ["C", 0.6667, 0.6667, 0.118], ["C", 0.8333, 0.0, 0.118], ["C", 0.6667, 0.1667, 0.118], ["C", 0.8333, 0.5, 0.118], ["C", 0.0, 0.8333, 0.118], ["C", 0.0, 0.3333, 0.118], ["Si", 0.1667, 0.6667, 0.1573], ["Si", 0.3333, 0.0, 0.1573], ["Si", 0.1667, 0.1667, 0.1573], ["Si", 0.3333, 0.5, 0.1573], ["Si", 0.5, 0.8333, 0.1573], ["Si", 0.5, 0.3333, 0.1573], ["Si", 0.6667, 0.6667, 0.1573], ["Si", 0.8333, 0.0, 0.1573], ["Si", 0.6667, 0.1667, 0.1573], ["Si", 0.8333, 0.5, 0.1573], ["Si", 0.0, 0.8333, 0.1573], ["Si", 0.0, 0.3333, 0.1573], ["C", 1.0, 0.5, 0.1702], ["C", 0.1667, 0.8333, 0.1702], ["C", 0.0, 0.0, 0.1702], ["C", 0.1667, 0.3333, 0.1702], ["C", 0.3333, 0.6667, 0.1702], ["C", 0.3333, 0.1667, 0.1702], ["C", 0.5, 0.5, 0.1702], ["C", 0.6667, 0.8333, 0.1702], ["C", 0.5, 1.0, 0.1702], ["C", 0.6667, 0.3333, 0.1702], ["C", 0.8333, 0.6667, 0.1702], ["C", 0.8333, 0.1667, 0.1702], ["Si", 1.0, 0.5, 0.2097], ["Si", 0.1667, 0.8333, 0.2097], ["Si", 0.0, 0.0, 0.2097], ["Si", 0.1667, 0.3333, 0.2097], ["Si", 0.3333, 0.6667, 0.2097], ["Si", 0.3333, 0.1667, 0.2097], ["Si", 0.5, 0.5, 0.2097], ["Si", 0.6667, 0.8333, 0.2097], ["Si", 0.5, 1.0, 0.2097], ["Si", 0.6667, 0.3333, 0.2097], ["Si", 0.8333, 0.6667, 0.2097], ["Si", 0.8333, 0.1667, 0.2097], ["C", 0.1667, 0.6667, 0.2228], ["C", 0.3333, 0.0, 0.2228], ["C", 0.1667, 0.1667, 0.2228], ["C", 0.3333, 0.5, 0.2228], ["C", 0.5, 0.8333, 0.2228], ["C", 0.5, 0.3333, 0.2228], ["C", 0.6667, 0.6667, 0.2228], ["C", 0.8333, 0.0, 0.2228], ["C", 0.6667, 0.1667, 0.2228], ["C", 0.8333, 0.5, 0.2228], ["C", 0.0, 0.8333, 0.2228], ["C", 0.0, 0.3333, 0.2228], ["H", 0.1667, 0.6667, 0.2451], ["H", 0.3333, 0.0, 0.2451], ["H", 0.1667, 0.1667, 0.2451], ["H", 0.3333, 0.5, 0.2451], ["H", 0.5, 0.8333, 0.2451], ["H", 0.5, 0.3333, 0.2451], ["H", 0.6667, 0.6667, 0.2451], ["H", 0.8333, 0.0, 0.2451], ["H", 0.6667, 0.1667, 0.2451], ["H", 0.8333, 0.5, 0.2451], ["H", 0.0, 0.8333, 0.2451], ["H", 0.0, 0.3333, 0.2451], ["O", 0.3382, 0.6627, 0.9642], ["O", 0.9075, 0.8673, 0.8757], ["Ga", 0.355, 0.5181, 0.7856], ["O", 0.1707, 0.3254, 0.9672], ["Zn", 0.0092, 0.5309, 0.8963], ["O", 0.6168, 0.166, 0.8703], ["O", 0.2786, 0.6631, 0.7051], ["O", 0.1969, 0.6895, 0.8082], ["Zn", 0.7508, 0.8957, 0.8924], ["O", 0.3449, 0.5081, 0.6518], ["O", 0.4697, 0.2876, 0.7064], ["Zn", 0.6339, 0.9794, 0.6712], ["Zn", 0.0668, 0.2623, 0.8746], ["Zn", 0.001, 0.0344, 0.6754], ["O", 0.4978, 0.0005, 0.753], ["Ga", 0.6627, 0.9952, 0.7408], ["Zn", 0.3228, 0.3083, 0.7331], ["O", 0.7551, 0.0679, 0.9128], ["Zn", 0.1257, 0.1823, 0.7933], ["O", 0.7122, 0.5261, 0.6634], ["Zn", 0.1601, 0.4383, 0.938], ["O", 0.3287, 0.1816, 0.6053], ["O", 0.1905, 0.2066, 0.8583], ["Zn", 0.8887, 0.7865, 0.7926], ["O", 0.5685, 0.9186, 0.7079], ["O", 0.8466, 0.6659, 0.9639], ["Zn", 0.8398, 0.4886, 0.9455], ["Zn", 0.6467, 0.1701, 0.6217], ["Zn", 0.6275, 0.8336, 0.7957], ["O", 0.4582, 0.8429, 0.8618], ["Zn", 0.8204, 0.3145, 0.7652], ["O", 0.8404, 0.6648, 0.6051], ["Zn", 0.4953, 0.6783, 0.6242], ["Zn", 0.0655, 0.4936, 0.7972], ["O", 0.0036, 0.0083, 0.6048], ["O", 0.1633, 0.1519, 0.7547], ["O", 0.7406, 0.5711, 0.7953], ["Zn", 0.5063, 0.341, 0.9453], ["O", 0.5, 0.4997, 0.965], ["Zn", 0.4646, 0.165, 0.6751], ["Zn", 0.4293, 0.6692, 0.6801], ["O", 0.9535, 0.967, 0.7151], ["O", 0.5816, 0.6581, 0.7026], ["Zn", 0.6287, 0.6023, 0.8295], ["O", 0.1677, 0.7005, 0.6475], ["O", 0.0033, 0.5092, 0.6043], ["O", 0.5627, 0.9603, 0.8093], ["O", 0.2533, 0.984, 0.8673], ["Zn", 0.8379, 0.003, 0.6225], ["Zn", 0.7775, 0.7882, 0.724], ["O", 0.6652, 0.3455, 0.9658], ["O", 0.7499, 0.5866, 0.7336], ["O", 0.0132, 0.5022, 0.9637], ["O", 0.3158, 0.0476, 0.801], ["O", 0.6164, 0.2879, 0.7634], ["Zn", 0.1586, 0.5059, 0.6277], ["O", 0.6782, 0.8387, 0.7558], ["Zn", 0.1737, 0.1656, 0.9451], ["O", 0.3324, 0.9992, 0.6541], ["O", 0.0168, 0.6952, 0.7002], ["O", 0.6528, 0.1777, 0.6623], ["O", 0.6599, 0.4667, 0.8492], ["Zn", 0.4721, 0.1533, 0.735], ["Zn", 0.1168, 0.965, 0.7388], ["O", 0.5786, 0.7363, 0.908], ["O", 0.3387, 0.1734, 0.9665], ["O", 0.4552, 0.2862, 0.9079], ["O", 0.994, 0.0008, 0.9648], ["Zn", 0.9572, 0.6345, 0.739], ["Zn", 0.5298, 0.6699, 0.9453], ["O", 0.0204, 0.8766, 0.6576], ["Zn", 0.6718, 0.5036, 0.6246], ["O", 0.663, 0.3398, 0.6042], ["Zn", 0.616, 0.3646, 0.8836], ["Zn", 0.1028, 0.5912, 0.6826], ["Zn", 0.4977, 0.6648, 0.7371], ["Zn", 0.3733, 0.7605, 0.8276], ["O", 0.7655, 0.8105, 0.8192], ["O", 0.0029, 0.494, 0.7535], ["Zn", 0.3661, 0.8502, 0.7238], ["Zn", 0.0064, 0.1644, 0.7334], ["O", 0.1703, 0.3783, 0.7932], ["Zn", 0.0771, 0.8649, 0.8893], ["O", 0.4824, 0.8199, 0.6506], ["O", 0.1831, 0.8559, 0.604], ["O", 0.0893, 0.2436, 0.9163], ["O", 0.6617, 0.8485, 0.9651], ["Ga", 0.7825, 0.2307, 0.8925], ["O", 0.0452, 0.4075, 0.6647], ["O", 0.0387, 0.0051, 0.8137], ["O", 0.2124, 0.5797, 0.9095], ["O", 0.0375, 0.7053, 0.9144], ["O", 0.4592, 0.4602, 0.76], ["O", 0.818, 0.1663, 0.9666], ["Zn", 0.9208, 0.1323, 0.9394], ["Zn", 0.2695, 0.1659, 0.8911], ["O", 0.6707, 0.8338, 0.6048], ["O", 0.8647, 0.3589, 0.8045], ["O", 0.3414, 0.6376, 0.759], ["Zn", 0.2183, 0.7212, 0.9384], ["Zn", 0.8837, 0.6922, 0.6714], ["O", 0.9576, 0.3564, 0.8751], ["Zn", 0.6139, 0.4918, 0.6987], ["O", 0.3308, 0.6815, 0.6042], ["Ga", 0.3432, 0.8541, 0.6307], ["O", 0.4053, 0.9012, 0.9182], ["O", 0.4888, 0.9958, 0.6048], ["Zn", 0.3394, 0.0109, 0.9429], ["O", 0.8397, 0.0576, 0.6612], ["Ga", 0.9062, 0.9558, 0.843], ["Zn", 0.3121, 0.3337, 0.6272], ["O", 0.1739, 0.3457, 0.7168], ["Zn", 0.1933, 0.3525, 0.6765], ["O", 0.1735, 0.0114, 0.9216], ["Zn", 0.6407, 0.0264, 0.8461], ["O", 0.1762, 0.8396, 0.9661], ["Zn", 0.5, 0.078, 0.7906], ["O", 0.8221, 0.0519, 0.8584], ["O", 0.0317, 0.8049, 0.7659], ["O", 0.8326, 0.1648, 0.7437], ["Zn", 0.4244, 0.9932, 0.882], ["O", 0.4745, 0.6361, 0.8131], ["Zn", 0.009, 0.8328, 0.9449], ["Zn", 0.8592, 0.2558, 0.6628], ["O", 0.1869, 0.1859, 0.6585], ["Zn", 0.7648, 0.4284, 0.8235], ["Zn", 0.4038, 0.7276, 0.8959], ["Zn", 0.1721, 0.5123, 0.7353], ["Ga", 0.6412, 0.4735, 0.7644], ["O", 0.2821, 0.9796, 0.7176], ["Zn", 0.2325, 0.0781, 0.8349], ["Zn", 0.6069, 0.9779, 0.9421], ["O", 0.8161, 0.1625, 0.6051], ["O", 0.4939, 0.0172, 0.9675], ["Zn", 0.1791, 0.8841, 0.682], ["O", 0.1681, 0.3514, 0.6046], ["Zn", 0.0169, 0.6852, 0.6219], ["Zn", 0.1906, 0.8483, 0.7931], ["O", 0.5049, 0.5078, 0.6054], ["O", 0.7857, 0.397, 0.9085], ["Zn", 0.1713, 0.025, 0.6292]]}, "structure_after_r2scan": {"lattice_angstrom": [[9.228, 5.328, 0.0], [-9.228, 5.328, 0.0], [0.0, 0.0, 48.035]], "sites_fractional": [["Si", 0.9973, 0.5002, 0.5707], ["Si", 0.1692, 0.8371, 0.5698], ["Si", 0.0017, 0.0011, 0.5709], ["Si", 0.1638, 0.3339, 0.5709], ["Si", 0.3301, 0.6673, 0.5697], ["Si", 0.3329, 0.1697, 0.5713], ["Si", 0.5001, 0.5012, 0.5701], ["Si", 0.6666, 0.8328, 0.5705], ["Si", 0.4955, 0.996, 0.5704], ["Si", 0.665, 0.3338, 0.5702], ["Si", 0.8335, 0.6666, 0.5708], ["Si", 0.831, 0.1669, 0.5715], ["C", 0.1648, 0.6677, 0.5572], ["C", 0.3338, 0.0033, 0.5575], ["C", 0.1664, 0.1683, 0.5577], ["C", 0.3325, 0.5008, 0.5578], ["C", 0.4991, 0.8323, 0.5574], ["C", 0.499, 0.3346, 0.5576], ["C", 0.6671, 0.6669, 0.5576], ["C", 0.8335, 0.001, 0.5582], ["C", 0.6639, 0.1652, 0.5582], ["C", 0.8317, 0.4999, 0.5573], ["C", 0.0002, 0.8337, 0.5579], ["C", 0.9973, 0.3331, 0.558], ["Si", 0.1661, 0.6667, 0.518], ["Si", 0.3334, 0.0009, 0.5181], ["Si", 0.1666, 0.1669, 0.5184], ["Si", 0.3332, 0.5, 0.5182], ["Si", 0.4999, 0.8331, 0.5181], ["Si", 0.4996, 0.3334, 0.5182], ["Si", 0.6668, 0.6665, 0.5182], ["Si", 0.8336, 0.0004, 0.5185], ["Si", 0.6662, 0.1663, 0.5184], ["Si", 0.8331, 0.5, 0.5181], ["Si", 0.9999, 0.8332, 0.5183], ["Si", 0.9992, 0.3329, 0.5184], ["C", 0.1667, 0.5, 0.5051], ["C", 0.3333, 0.8333, 0.5051], ["C", 0.1667, 1.0, 0.5051], ["C", 0.3333, 0.3333, 0.5051], ["C", 0.5, 0.6667, 0.5051], ["C", 0.5, 0.1667, 0.5051], ["C", 0.6667, 0.5, 0.5051], ["C", 0.8333, 0.8333, 0.5051], ["C", 0.6667, 1.0, 0.5051], ["C", 0.8333, 0.3333, 0.5051], ["C", 0.0, 0.6667, 0.5051], ["C", 0.0, 0.1667, 0.5051], ["Si", 0.1667, 0.5, 0.4657], ["Si", 0.3333, 0.8333, 0.4657], ["Si", 0.1667, 1.0, 0.4657], ["Si", 0.3333, 0.3333, 0.4657], ["Si", 0.5, 0.6667, 0.4657], ["Si", 0.5, 0.1667, 0.4657], ["Si", 0.6667, 0.5, 0.4657], ["Si", 0.8333, 0.8333, 0.4657], ["Si", 0.6667, 1.0, 0.4657], ["Si", 0.8333, 0.3333, 0.4657], ["Si", 0.0, 0.6667, 0.4657], ["Si", 0.0, 0.1667, 0.4657], ["C", 0.1667, 0.6667, 0.4525], ["C", 0.3333, 0.0, 0.4525], ["C", 0.1667, 0.1667, 0.4525], ["C", 0.3333, 0.5, 0.4525], ["C", 0.5, 0.8333, 0.4525], ["C", 0.5, 0.3333, 0.4525], ["C", 0.6667, 0.6667, 0.4525], ["C", 0.8333, 0.0, 0.4525], ["C", 0.6667, 0.1667, 0.4525], ["C", 0.8333, 0.5, 0.4525], ["C", 0.0, 0.8333, 0.4525], ["C", 0.0, 0.3333, 0.4525], ["Si", 0.1667, 0.6667, 0.4132], ["Si", 0.3333, 0.0, 0.4132], ["Si", 0.1667, 0.1667, 0.4132], ["Si", 0.3333, 0.5, 0.4132], ["Si", 0.5, 0.8333, 0.4132], ["Si", 0.5, 0.3333, 0.4132], ["Si", 0.6667, 0.6667, 0.4132], ["Si", 0.8333, 0.0, 0.4132], ["Si", 0.6667, 0.1667, 0.4132], ["Si", 0.8333, 0.5, 0.4132], ["Si", 0.0, 0.8333, 0.4132], ["Si", 0.0, 0.3333, 0.4132], ["C", 1.0, 0.5, 0.4003], ["C", 0.1667, 0.8333, 0.4003], ["C", 0.0, 0.0, 0.4003], ["C", 0.1667, 0.3333, 0.4003], ["C", 0.3333, 0.6667, 0.4003], ["C", 0.3333, 0.1667, 0.4003], ["C", 0.5, 0.5, 0.4003], ["C", 0.6667, 0.8333, 0.4003], ["C", 0.5, 1.0, 0.4003], ["C", 0.6667, 0.3333, 0.4003], ["C", 0.8333, 0.6667, 0.4003], ["C", 0.8333, 0.1667, 0.4003], ["Si", 1.0, 0.5, 0.3608], ["Si", 0.1667, 0.8333, 0.3608], ["Si", 0.0, 0.0, 0.3608], ["Si", 0.1667, 0.3333, 0.3608], ["Si", 0.3333, 0.6667, 0.3608], ["Si", 0.3333, 0.1667, 0.3608], ["Si", 0.5, 0.5, 0.3608], ["Si", 0.6667, 0.8333, 0.3608], ["Si", 0.5, 1.0, 0.3608], ["Si", 0.6667, 0.3333, 0.3608], ["Si", 0.8333, 0.6667, 0.3608], ["Si", 0.8333, 0.1667, 0.3608], ["C", 0.1667, 0.6667, 0.3477], ["C", 0.3333, 0.0, 0.3477], ["C", 0.1667, 0.1667, 0.3477], ["C", 0.3333, 0.5, 0.3477], ["C", 0.5, 0.8333, 0.3477], ["C", 0.5, 0.3333, 0.3477], ["C", 0.6667, 0.6667, 0.3477], ["C", 0.8333, 0.0, 0.3477], ["C", 0.6667, 0.1667, 0.3477], ["C", 0.8333, 0.5, 0.3477], ["C", 0.0, 0.8333, 0.3477], ["C", 0.0, 0.3333, 0.3477], ["H", 0.1667, 0.6667, 0.3254], ["H", 0.3333, 0.0, 0.3254], ["H", 0.1667, 0.1667, 0.3254], ["H", 0.3333, 0.5, 0.3254], ["H", 0.5, 0.8333, 0.3254], ["H", 0.5, 0.3333, 0.3254], ["H", 0.6667, 0.6667, 0.3254], ["H", 0.8333, 0.0, 0.3254], ["H", 0.6667, 0.1667, 0.3254], ["H", 0.8333, 0.5, 0.3254], ["H", 0.0, 0.8333, 0.3254], ["H", 0.0, 0.3333, 0.3254], ["Si", 0.0026, 0.4993, 0.9991], ["Si", 0.169, 0.8319, 0.001], ["Si", 0.9975, 0.9988, 0.9999], ["Si", 0.1675, 0.3321, 1.0], ["Si", 0.3363, 0.6664, 0.9993], ["Si", 0.3344, 0.165, 0.001], ["Si", 0.4995, 0.4976, 0.9995], ["Si", 0.6674, 0.8367, 0.9994], ["Si", 0.5002, 0.0021, 0.0011], ["Si", 0.6672, 0.3333, 0.9999], ["Si", 0.834, 0.6646, 0.9985], ["Si", 0.8312, 0.1666, 0.9996], ["C", 0.1687, 0.6652, 0.0128], ["C", 0.3326, 0.9991, 0.0139], ["C", 0.1663, 0.1648, 0.0128], ["C", 0.3342, 0.4991, 0.0127], ["C", 0.5005, 0.8339, 0.0131], ["C", 0.5003, 0.3328, 0.0131], ["C", 0.6674, 0.667, 0.0116], ["C", 0.8336, 0.0007, 0.013], ["C", 0.6673, 0.1681, 0.0135], ["C", 0.8352, 0.4998, 0.0124], ["C", 0.0, 0.8324, 0.0123], ["C", 0.0008, 0.3327, 0.0124], ["Si", 0.1671, 0.6661, 0.0522], ["Si", 0.3331, 0.9998, 0.0528], ["Si", 0.1663, 0.1661, 0.0523], ["Si", 0.3335, 0.5, 0.0521], ["Si", 0.5, 0.8332, 0.0522], ["Si", 0.5001, 0.3333, 0.0524], ["Si", 0.6668, 0.6667, 0.0517], ["Si", 0.8332, 0.0, 0.0522], ["Si", 0.6671, 0.1672, 0.0524], ["Si", 0.8338, 0.4999, 0.0519], ["Si", 0.9996, 0.833, 0.0521], ["Si", 1.0, 0.3333, 0.052], ["C", 0.1667, 0.5, 0.0654], ["C", 0.3333, 0.8333, 0.0654], ["C", 0.1667, 1.0, 0.0654], ["C", 0.3333, 0.3333, 0.0654], ["C", 0.5, 0.6667, 0.0654], ["C", 0.5, 0.1667, 0.0654], ["C", 0.6667, 0.5, 0.0654], ["C", 0.8333, 0.8333, 0.0654], ["C", 0.6667, 1.0, 0.0654], ["C", 0.8333, 0.3333, 0.0654], ["C", 0.0, 0.6667, 0.0654], ["C", 0.0, 0.1667, 0.0654], ["Si", 0.1667, 0.5, 0.1048], ["Si", 0.3333, 0.8333, 0.1048], ["Si", 0.1667, 1.0, 0.1048], ["Si", 0.3333, 0.3333, 0.1048], ["Si", 0.5, 0.6667, 0.1048], ["Si", 0.5, 0.1667, 0.1048], ["Si", 0.6667, 0.5, 0.1048], ["Si", 0.8333, 0.8333, 0.1048], ["Si", 0.6667, 1.0, 0.1048], ["Si", 0.8333, 0.3333, 0.1048], ["Si", 0.0, 0.6667, 0.1048], ["Si", 0.0, 0.1667, 0.1048], ["C", 0.1667, 0.6667, 0.118], ["C", 0.3333, 0.0, 0.118], ["C", 0.1667, 0.1667, 0.118], ["C", 0.3333, 0.5, 0.118], ["C", 0.5, 0.8333, 0.118], ["C", 0.5, 0.3333, 0.118], ["C", 0.6667, 0.6667, 0.118], ["C", 0.8333, 0.0, 0.118], ["C", 0.6667, 0.1667, 0.118], ["C", 0.8333, 0.5, 0.118], ["C", 0.0, 0.8333, 0.118], ["C", 0.0, 0.3333, 0.118], ["Si", 0.1667, 0.6667, 0.1573], ["Si", 0.3333, 0.0, 0.1573], ["Si", 0.1667, 0.1667, 0.1573], ["Si", 0.3333, 0.5, 0.1573], ["Si", 0.5, 0.8333, 0.1573], ["Si", 0.5, 0.3333, 0.1573], ["Si", 0.6667, 0.6667, 0.1573], ["Si", 0.8333, 0.0, 0.1573], ["Si", 0.6667, 0.1667, 0.1573], ["Si", 0.8333, 0.5, 0.1573], ["Si", 0.0, 0.8333, 0.1573], ["Si", 0.0, 0.3333, 0.1573], ["C", 1.0, 0.5, 0.1702], ["C", 0.1667, 0.8333, 0.1702], ["C", 0.0, 0.0, 0.1702], ["C", 0.1667, 0.3333, 0.1702], ["C", 0.3333, 0.6667, 0.1702], ["C", 0.3333, 0.1667, 0.1702], ["C", 0.5, 0.5, 0.1702], ["C", 0.6667, 0.8333, 0.1702], ["C", 0.5, 1.0, 0.1702], ["C", 0.6667, 0.3333, 0.1702], ["C", 0.8333, 0.6667, 0.1702], ["C", 0.8333, 0.1667, 0.1702], ["Si", 1.0, 0.5, 0.2097], ["Si", 0.1667, 0.8333, 0.2097], ["Si", 0.0, 0.0, 0.2097], ["Si", 0.1667, 0.3333, 0.2097], ["Si", 0.3333, 0.6667, 0.2097], ["Si", 0.3333, 0.1667, 0.2097], ["Si", 0.5, 0.5, 0.2097], ["Si", 0.6667, 0.8333, 0.2097], ["Si", 0.5, 1.0, 0.2097], ["Si", 0.6667, 0.3333, 0.2097], ["Si", 0.8333, 0.6667, 0.2097], ["Si", 0.8333, 0.1667, 0.2097], ["C", 0.1667, 0.6667, 0.2228], ["C", 0.3333, 0.0, 0.2228], ["C", 0.1667, 0.1667, 0.2228], ["C", 0.3333, 0.5, 0.2228], ["C", 0.5, 0.8333, 0.2228], ["C", 0.5, 0.3333, 0.2228], ["C", 0.6667, 0.6667, 0.2228], ["C", 0.8333, 0.0, 0.2228], ["C", 0.6667, 0.1667, 0.2228], ["C", 0.8333, 0.5, 0.2228], ["C", 0.0, 0.8333, 0.2228], ["C", 0.0, 0.3333, 0.2228], ["H", 0.1667, 0.6667, 0.2451], ["H", 0.3333, 0.0, 0.2451], ["H", 0.1667, 0.1667, 0.2451], ["H", 0.3333, 0.5, 0.2451], ["H", 0.5, 0.8333, 0.2451], ["H", 0.5, 0.3333, 0.2451], ["H", 0.6667, 0.6667, 0.2451], ["H", 0.8333, 0.0, 0.2451], ["H", 0.6667, 0.1667, 0.2451], ["H", 0.8333, 0.5, 0.2451], ["H", 0.0, 0.8333, 0.2451], ["H", 0.0, 0.3333, 0.2451], ["O", 0.3406, 0.6622, 0.965], ["O", 0.9022, 0.841, 0.877], ["Ga", 0.3426, 0.4752, 0.7866], ["O", 0.1672, 0.3165, 0.9658], ["Zn", 0.0094, 0.5078, 0.8964], ["O", 0.6209, 0.1463, 0.8686], ["O", 0.2706, 0.6283, 0.7058], ["O", 0.1884, 0.6551, 0.8095], ["Zn", 0.7515, 0.8705, 0.895], ["O", 0.3392, 0.4796, 0.6531], ["O", 0.4589, 0.2533, 0.7072], ["Zn", 0.627, 0.957, 0.6704], ["Zn", 0.0428, 0.214, 0.8724], ["Zn", 0.986, 0.9964, 0.675], ["O", 0.4819, 0.9598, 0.7527], ["Ga", 0.6485, 0.9556, 0.7411], ["Zn", 0.307, 0.27, 0.7326], ["O", 0.7651, 0.0522, 0.9124], ["Zn", 0.1133, 0.1397, 0.7933], ["O", 0.6981, 0.499, 0.6634], ["Zn", 0.1857, 0.4134, 0.9322], ["O", 0.3311, 0.1766, 0.6056], ["O", 0.1811, 0.1712, 0.857], ["Zn", 0.879, 0.7487, 0.793], ["O", 0.5611, 0.8904, 0.7072], ["O", 0.8437, 0.6626, 0.964], ["Zn", 0.8376, 0.4849, 0.9449], ["Zn", 0.6402, 0.1597, 0.6212], ["Zn", 0.6185, 0.7972, 0.7964], ["O", 0.4609, 0.8216, 0.8613], ["Zn", 0.811, 0.2748, 0.7662], ["O", 0.8351, 0.6604, 0.6053], ["Zn", 0.4939, 0.6702, 0.6231], ["Zn", 0.0586, 0.4585, 0.7975], ["O", 0.0049, 0.0005, 0.6051], ["O", 0.1499, 0.1116, 0.7544], ["O", 0.7289, 0.535, 0.795], ["Zn", 0.5032, 0.3295, 0.9457], ["O", 0.496, 0.4908, 0.9649], ["Zn", 0.4596, 0.1414, 0.6746], ["Zn", 0.4244, 0.6422, 0.6798], ["O", 0.9375, 0.9255, 0.7151], ["O", 0.567, 0.6221, 0.7039], ["Zn", 0.6167, 0.5657, 0.8292], ["O", 0.1634, 0.6866, 0.6484], ["O", 0.9984, 0.5063, 0.6047], ["O", 0.5655, 0.9342, 0.8089], ["O", 0.2465, 0.9516, 0.8674], ["Zn", 0.8375, 0.9929, 0.6216], ["Zn", 0.761, 0.7486, 0.7242], ["O", 0.6662, 0.343, 0.9658], ["O", 0.7382, 0.5482, 0.7336], ["O", 0.0098, 0.5041, 0.9646], ["O", 0.3086, 0.013, 0.8009], ["O", 0.6063, 0.2491, 0.7634], ["Zn", 0.1468, 0.4905, 0.6267], ["O", 0.6597, 0.7967, 0.7559], ["Zn", 0.1771, 0.1479, 0.9456], ["O", 0.3273, 0.9806, 0.6535], ["O", 0.0082, 0.6619, 0.7011], ["O", 0.6474, 0.1557, 0.6621], ["O", 0.6502, 0.4342, 0.8493], ["Zn", 0.4624, 0.1162, 0.7348], ["Zn", 0.1027, 0.9243, 0.738], ["O", 0.5757, 0.7146, 0.9087], ["O", 0.3392, 0.1623, 0.9664], ["O", 0.4455, 0.2701, 0.908], ["O", 0.9942, 0.9964, 0.9649], ["Zn", 0.9456, 0.5954, 0.7394], ["Zn", 0.5266, 0.6656, 0.947], ["O", 0.0055, 0.8383, 0.6573], ["Zn", 0.6699, 0.4958, 0.6239], ["O", 0.6607, 0.3316, 0.6045], ["Zn", 0.61, 0.342, 0.8848], ["Zn", 0.0993, 0.566, 0.6822], ["Zn", 0.4786, 0.6228, 0.7379], ["Zn", 0.3666, 0.7286, 0.8287], ["O", 0.7555, 0.7735, 0.8201], ["O", 0.9912, 0.4546, 0.7539], ["Zn", 0.3567, 0.8199, 0.7217], ["Zn", 0.9924, 0.1234, 0.733], ["O", 0.1588, 0.3359, 0.7949], ["Zn", 0.0739, 0.8362, 0.8905], ["O", 0.472, 0.7956, 0.6512], ["O", 0.1812, 0.8472, 0.6044], ["O", 0.0947, 0.217, 0.9145], ["O", 0.664, 0.845, 0.9652], ["Ga", 0.7802, 0.2118, 0.8927], ["O", 0.0388, 0.3848, 0.6636], ["O", 0.028, 0.9606, 0.8133], ["O", 0.2153, 0.5694, 0.9104], ["O", 0.0231, 0.6733, 0.9154], ["O", 0.4451, 0.4169, 0.7605], ["O", 0.8178, 0.1611, 0.9659], ["Zn", 0.9273, 0.1228, 0.9406], ["Zn", 0.2597, 0.1421, 0.8912], ["O", 0.6676, 0.8284, 0.6047], ["O", 0.8569, 0.3266, 0.8051], ["O", 0.322, 0.5896, 0.7601], ["Zn", 0.1802, 0.6698, 0.9441], ["Zn", 0.8733, 0.656, 0.6733], ["O", 0.9581, 0.3342, 0.8758], ["Zn", 0.6002, 0.4572, 0.6986], ["O", 0.3258, 0.6715, 0.6044], ["Ga", 0.3381, 0.837, 0.6296], ["O", 0.4297, 0.9084, 0.9169], ["O", 0.486, 0.9843, 0.6049], ["Zn", 0.3376, 0.9853, 0.9426], ["O", 0.8324, 0.033, 0.6612], ["Ga", 0.8995, 0.9198, 0.8432], ["Zn", 0.3162, 0.329, 0.6257], ["O", 0.1577, 0.3062, 0.7163], ["Zn", 0.1804, 0.3213, 0.6754], ["O", 0.1693, 0.9869, 0.9216], ["Zn", 0.645, 0.0004, 0.846], ["O", 0.1738, 0.8299, 0.9664], ["Zn", 0.4923, 0.0424, 0.7905], ["O", 0.8359, 0.0391, 0.8559], ["O", 0.0223, 0.7668, 0.766], ["O", 0.8207, 0.1217, 0.7457], ["Zn", 0.4278, 0.9798, 0.8803], ["O", 0.4639, 0.6, 0.8131], ["Zn", 0.0065, 0.8255, 0.9461], ["Zn", 0.8547, 0.2305, 0.6598], ["O", 0.172, 0.1504, 0.6599], ["Zn", 0.7542, 0.3898, 0.8248], ["Zn", 0.4077, 0.7264, 0.8986], ["Zn", 0.1585, 0.4736, 0.7348], ["Ga", 0.6296, 0.4347, 0.7643], ["O", 0.2703, 0.9449, 0.7167], ["Zn", 0.2257, 0.0429, 0.8349], ["Zn", 0.6181, 0.9813, 0.9432], ["O", 0.8167, 0.1574, 0.6061], ["O", 0.4949, 0.0116, 0.9676], ["Zn", 0.1712, 0.8552, 0.6799], ["O", 0.1649, 0.3418, 0.6049], ["Zn", 0.012, 0.6838, 0.6227], ["Zn", 0.1819, 0.8125, 0.7931], ["O", 0.5034, 0.5036, 0.6053], ["O", 0.7786, 0.3733, 0.9087], ["Zn", 0.1727, 0.0178, 0.6288]]}, "definitions": "The barrier for holes is the channel's valence edge less the insulator's, and that for electrons is the insulator's conduction edge less the channel's. By our own rule, the glass's valence edge passes over one filled level for every 20 anions, which in oxides usually puts it 0.2 to 0.7 eV under the highest, and with nitrogen can put it further. Its conduction edge passes over up to as many empty levels that are spread over fewer than ten atoms.", "run_times": ["r²SCAN and HSE06 on the channel's crystal (8 atoms): 8 s on 16 vCPUs (Intel Xeon).", "melt, quench and vibrations of the glass with PET-MAD, 6 runs (131 atoms): 1,532 to 5,170 s each on 4 vCPUs (AMD EPYC, Intel Xeon).", "r²SCAN relaxation of the glass in the DFT code, 6 runs (131 atoms): 187 to 1,003 s each on 16 vCPUs (AMD EPYC, Intel Xeon).", "levels of the glass in the DFT code, once with HSE06 and twice with dielectric-dependent PBE0, 6 runs (131 atoms): 828 to 1,138 s each on 16 vCPUs (Intel Xeon).", "melt and quench of the insulator on the channel with PET-MAD, 10 runs (309 atoms): 700 to 1,623 s each on 16 vCPUs (AMD EPYC, Intel Xeon).", "r²SCAN relaxation of the stack in the DFT code, 10 runs (405 atoms): 390 to 910 s each on 16 vCPUs (AMD EPYC, Intel Xeon)."]}